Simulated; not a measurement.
{"formula": "Ti4Co9", "space_group": "R-3m", "property": "magnetocrystalline anisotropy and orbital moments", "method": {"name": "r²SCAN with spin–orbit coupling, in the projected form, by second variation, summed by tetrahedra, without the spins' canting", "program": "dft", "known_error": "On 20 ferromagnetic metals in our tests, given their measured structures and orders, it had the measured easy direction for 16 and the anisotropy constant within a factor of two for 10, but another order can reverse its sign. r²SCAN has no unique form for spins that can tilt. On 60 random magnets with small cells, in the DFT code but with smearing, older PAW data and coarser k-meshes, the spin–orbit part in its multicollinear form, which we trust less, differed from the projected form's by a median of 21%, and had the other sign for 6."}, "notes": ["The anisotropy is for 0 K, and includes the dipolar energy. We haven't tested the orbital moments against measurements.", "An element's sites are numbered as they come in the structure.", "The remaining notes are on the crystal's structure and ground state.", "r²SCAN puts the magnetic metals Cr, Fe and Co too low in energy beside many of their compounds, so one that has been made can seem unstable, most of all where that element is among its competing phases.", "r²SCAN can give a metal moments that are too large, or that the real one lacks, and can choose the wrong order."], "structure": {"cell": {"a": 4.703, "c": 25.193}, "sites": [["Ti", "6c", 0, 0, 0.1659], ["Ti", "6c", 0, 0, 0.3551], ["Co", "3a", 0, 0, 0], ["Co", "6c", 0, 0, 0.4537], ["Co", "18h", 0.1644, 0.8356, 0.7436]], "relaxed_in": "r²SCAN", "starting_structure": "a calculated one from the Open Quantum Materials Database"}, "values": {"anisotropy_constant_MJ_per_m3": -1.54, "anisotropy_energy_meV_per_magnetic_atom": -0.17, "easy_plane_at_right_angles_to": "c", "direction_is_clear_of_the_k_point_error": true, "field_that_turns_it_out_of_the_plane_T": 4.8, "spin_magnetisation_T": 0.8, "orbital_moments_μB": {"spins along c": {"Ti1": -0.021, "Ti2": -0.03, "Co1": 0.096, "Co2": 0.073, "Co3": 0.07}, "spins along a": {"Ti1": -0.027, "Ti2": -0.034, "Co1": 0.075, "Co2": 0.085, "Co3": 0.08}}}, "ground_state": {"method": "r²SCAN", "program": "dft", "energy_above_hull_meV_per_atom": 80, "magnetic_order": "ferrimagnetic"}, "notes_on_the_results": {"notes": ["Spin–orbit coupling is added to the collinear state by second variation. In r²SCAN the spin moments within atomic spheres are Ti1 −0.62, Ti2 −0.55, Co1 1.70, Co2 1.85, Co3 1.67 μB. The magnetic atoms are taken to be those of Co1, Co2 and Co3.", "The spins lie in the plane at right angles to c. Along c they cost 0.172 meV per magnetic atom more, so K = −1.54 MJ/m³, to within about 0.13 from the k-points and how they are summed.", "In meV per magnetic atom, the energy along a less that along c is made of −0.121 from spin–orbit coupling in second variation with smearing, −0.030 from removing the smearing and −0.021 from the dipolar fields between the atoms (without a sample's shape). Half the change in each element's spin–orbit energy is Ti −0.005, Co −0.113. That splits what two elements cause together equally between them, and would add up to the first part if second order were exact.", "Orbital moments are means over a site's atoms, projected on orthogonalised (Löwdin) atomic orbitals, in second variation, and positive where parallel to the atom's spin.", "As a magnet it has no easy axis, and so no magnetic hardness.", "The dipolar part is summed over the spin density of the run without spin–orbit coupling. It leaves out each atom's field on itself, taking an atom to be all the points that lie nearest to it. With touching spheres as the atoms, it would be −0.022 meV per magnetic atom, in place of −0.021.", "In its projected form, r²SCAN sees the spin density only along the direction that is being tested, so a tilt of the spins away from that direction has no exchange field. Symmetry lets the spins cant when they lie along some of these directions. The projected form leaves out the energy of that canting, which can exceed the whole anisotropy, and reverse its sign.", "The finest k-mesh has 6,912 points. The directions' energies are summed on it by tetrahedra, which have no smearing but converge more slowly with the k-mesh. The density, the spin and orbital moments and the elements' shares have a Gaussian smearing of 0.1 eV. The PAW data and the cutoff, of 561 eV, are the defaults of the DFT code."]}, "run_times": {"this_property": ["r²SCAN single point (13 atoms, 256 k-points, spin-polarised): 32 s on 4 vCPUs (Intel Xeon).", "NumPy and SciPy, dipolar sum over the spin density: 7 s on 4 vCPUs (Intel Xeon).", "r²SCAN single point with force-theorem magnetic anisotropy, continued from the converged state, 2 runs (13 atoms, 256 k-points, spin-polarised): 6.0 min (2,048-point k-mesh for the non-self-consistent bands) and 15 min (6,912-point k-mesh for the non-self-consistent bands) on 4 vCPUs (Intel Xeon).", "Together these used 85 vCPU-minutes."]}}